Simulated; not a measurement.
{"formula": "KTbGeS4", "space_group": "P2_1", "property": "electronic permittivity and Born charges", "method": {"name": "HSE06 perturbation theory, with the ions held, on the structure from r²SCAN+rVV10", "program": "our DFT code", "known_error": "In our tests of HSE06 on 19 crystals without moments, the electronic permittivity was typically 2% from the measured one, and at worst 35% too low, but no tested crystal had 4f in the core."}, "notes": ["The indices and the reflectance, at normal incidence, hold well below the gap and above the vibrations, and the polarisability is by Clausius and Mossotti's relation. A single permittivity is a mean over directions, and the single index and the reflectance follow from the mean electronic permittivity. The principal indices are listed lowest first, and the birefringence is their spread.", "Tensors have x along a and y in the plane of a and b, and a Born tensor is that of the atom at its site's listed position, with a row for each direction of the field. An element's sites are numbered in the structure's order.", "The structure's stability wasn't tested in HSE06.", "The remaining notes are on the crystal's structure and ground state.", "Tb is calculated as trivalent, with its 4f electrons held in the core, so their moment and levels are left out. Its PAW file is pslibrary's, regenerated with an added f projector that was set by agreement with VASP.", "The gap in r²SCAN+rVV10 is usually too narrow, but the 4f levels that are left out, above all Pr's and Tb's, can really lie inside a wide gap, and make the real one narrower still."], "caution": "Some of these results are doubtful; see the notes after them.", "structure": {"cell": {"a": 6.466, "b": 6.64, "c": 8.518, "beta": 107.81}, "sites": [["K", "2a", 0.2389, 0, 0.4374], ["Tb", "2a", 0.2707, 0.0145, 0.9478], ["Ge", "2a", 0.2782, 0.4805, 0.1781], ["S", "2a", 0.0682, 0.4172, 0.9247], ["S", "2a", 0.0769, 0.478, 0.3415], ["S", "2a", 0.4714, 0.7413, 0.7767], ["S", "2a", 0.4854, 0.7517, 0.2067]], "relaxed_in": "r²SCAN+rVV10", "starting_structure": "a measured one from the Crystallography Open Database"}, "values": {"electronic_permittivity": 4.42, "refractive_index": 2.1, "principal_refractive_indices": [1.933, 2.156, 2.207], "birefringence": 0.274, "reflectance_below_the_gap": 0.126, "electronic_polarisability_Å3_per_formula_unit": 22.1, "electronic_permittivity_tensor": [[4.87, 0, -0.06], [0, 4.65, 0], [-0.06, 0, 3.74]], "born_charges_e": [{"site": "K", "mean": 1.37, "tensor": [[1.16, 0.01, -0.01], [-0.01, 1.18, 0], [-0.09, -0.02, 1.75]]}, {"site": "Tb", "mean": 3.36, "tensor": [[4.35, 0.02, -0.24], [0, 3.54, -0.08], [0.11, 0.17, 2.18]]}, {"site": "Ge", "mean": 2.34, "tensor": [[2.93, 0.04, 0.01], [-0.01, 2.5, 0.37], [-0.28, 0.01, 1.58]]}, {"site": "S1", "mean": -1.81, "tensor": [[-2.22, 0.39, -0.2], [0.38, -1.82, -0.37], [-0.15, -0.18, -1.37]]}, {"site": "S2", "mean": -1.73, "tensor": [[-2.32, 0.07, 0.14], [0.11, -1.11, 0.05], [0.28, 0.11, -1.75]]}, {"site": "S3", "mean": -1.74, "tensor": [[-1.93, 0.08, 0.06], [-0.04, -2.08, 0.2], [0.05, 0.07, -1.22]]}, {"site": "S4", "mean": -1.78, "tensor": [[-1.96, 0.04, 0.23], [-0.09, -2.22, 0.3], [0.09, 0.2, -1.17]]}]}, "ground_state": {"method": "r²SCAN+rVV10", "program": "our DFT code", "energy_above_hull_meV_per_atom": 0, "magnetic_order_without_4f_moments": "none"}, "notes_on_the_results": {"notes": ["The field's k-mesh was a little too coarse. So HSE06's response is corrected by two thirds of the change that r²SCAN shows from that mesh to a converged one, since HSE06's electronic permittivity changed by about that share in our tests. Uncorrected, the mean electronic permittivity is 4.37."]}, "run_times": {"this_property": ["Our DFT code, HSE06 single point (14 atoms, 18 k-points): 2.0 min on 16 vCPUs (Intel Xeon).", "Our DFT code, HSE06 DFPT permittivity and Born charges with their ground state (14 atoms, 18 k-points): 15 min on 32 vCPUs (Intel Xeon).", "Our DFT code, r²SCAN DFPT permittivity and Born charges with their ground state, 2 runs (14 atoms): 67 s (18 k-points) and 2.8 min (48 k-points, 192-point k-mesh for the field's response in a reduced basis, 640-point k-mesh for the sum of the electric susceptibility) on 16 vCPUs.", "Together these used 9.4 vCPU-hours."]}}